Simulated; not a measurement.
{"series": "Capture at the (+1/0) level of K on a cation's site, in several hosts", "what_changes": "the host", "about": "These values are gathered from the members' own records, and the series may have further members that aren't given here. A pair of members is compared in the methods that have both. The methods disagree on it if two put it in opposite orders, each by more than any stated margin, and it's otherwise too close to tell if one is within that margin. Signs are counted likewise. A percentage is null where the mean size is within the margin. Agreement between methods doesn't show that they're right.", "quantities": [{"quantity": "the level above the valence band, in eV", "methods_and_checks": ["DFT, in supercells of 120 to 224 sites, with the screened hybrid HSE06, r²SCAN with 1/ε∞ of exact exchange (DD-r²SCAN), the middle-range hybrid HISS and plain r²SCAN. Each has its own band edges and its own curves, along the line between the two charges' minima. A small v is a vacancy. HSE06's levels passed their lab check, missing 55 measured ones, mostly in Si, Ge and GaN, by 0.13 eV on average (10% of the gap), while HISS's and r²SCAN's failed it. HSE06's differences within a host missed by 0.14 eV, nearly their own mean size, its only three in oxides were about 0.4 eV too shallow, and no gate oxide or silicon nitride was checked."], "members": [{"member": "K_Ga in wurtzite GaN", "note": "Its own record has further notes.", "HSE06": 0.74, "DD-r²SCAN": 1.04, "HISS": 1.15, "r²SCAN": 0.28}, {"member": "K_Ga in β-Ga₂O₃", "note": "It lies on site 2 of Ga's 2 kinds (6 O at a mean 2.00 Å in the crystal). Its own record has further notes. Its +1 is a form that was reached from a neighbouring charge, 0.57 eV (14% of the gap) under the search's, and other members may have such a form uncounted. The search for starts, in HSE06 or r²SCAN, met a state well under its own lowest K_Ga(+1), at this charge or another, in which the host had rearranged further or another defect had formed. That state wasn't taken as a start.", "HSE06": 1.08, "DD-r²SCAN": 1.86, "HISS": 1.69, "r²SCAN": 0.33}, {"member": "K_Al in wurtzite AlN", "note": "Its own record has further notes.", "HSE06": 1.16, "DD-r²SCAN": 1.73, "HISS": 1.66, "r²SCAN": 0.66}], "agreement": {"margin": 0.03, "all methods": {"on_each_member's_sign": {"agree": 3, "disagree": 0}, "on_each_pair's_order": {"agree": 2, "disagree": 1}}, "DD-r²SCAN against HSE06": {"on_each_member's_sign": {"agree": 3, "disagree": 0}, "on_each_pair's_order": {"agree": 2, "disagree": 1}, "mean_difference": 0.55, "mean_absolute_difference_as_percent_of_the_mean_size": 55.4, "mean_absolute_difference_in_changes_between_members_as_percent_of_their_mean_size": 114.3}, "HISS against HSE06": {"on_each_member's_sign": {"agree": 3, "disagree": 0}, "on_each_pair's_order": {"agree": 2, "disagree": 0, "too_close_to_tell": 1}, "mean_difference": 0.507, "mean_absolute_difference_as_percent_of_the_mean_size": 51.0, "mean_absolute_difference_in_changes_between_members_as_percent_of_their_mean_size": 47.6}, "r²SCAN against HSE06": {"on_each_member's_sign": {"agree": 3, "disagree": 0}, "on_each_pair's_order": {"agree": 3, "disagree": 0}, "mean_difference": -0.57, "mean_absolute_difference_as_percent_of_the_mean_size": 57.4, "mean_absolute_difference_in_changes_between_members_as_percent_of_their_mean_size": 69.0}}}, {"quantity": "the mean of the two charges' relaxation energies, in eV", "methods_and_checks": ["DFT, in supercells of 120 to 224 sites, with the screened hybrid HSE06, r²SCAN with 1/ε∞ of exact exchange (DD-r²SCAN), the middle-range hybrid HISS and plain r²SCAN. Each has its own band edges and its own curves, along the line between the two charges' minima. A small v is a vacancy. These missed their lab check: 20 in HSE06, mostly in GaN, were too large by 0.17 eV on average (53% of their mean), as an offset and not a factor, though changes within a host were good to 28%."], "members": [{"member": "K_Ga in wurtzite GaN", "note": "Its own record has further notes. In HSE06, DD-r²SCAN, HISS and r²SCAN K_Ga(0) changes its electronic state on the way to the conduction band, probably as its remaining hole hops to the carrier's atom.", "DD-r²SCAN": 0.66, "HISS": 0.74}, {"member": "K_Ga in β-Ga₂O₃", "note": "It lies on site 2 of Ga's 2 kinds (6 O at a mean 2.00 Å in the crystal). Its own record has further notes. Its +1 is a form that was reached from a neighbouring charge, 0.57 eV (14% of the gap) under the search's, and other members may have such a form uncounted. r²SCAN's rests on an extended curve.", "HSE06": 1.18, "DD-r²SCAN": 1.31, "HISS": 1.37, "r²SCAN": 0.87}, {"member": "K_Al in wurtzite AlN", "note": "Its own record has further notes."}]}, {"quantity": "the classical barrier to capturing an electron, in eV, where the level is in the gap and the curves give one under 2.5", "methods_and_checks": ["DFT, in supercells of 120 to 224 sites, with the screened hybrid HSE06, r²SCAN with 1/ε∞ of exact exchange (DD-r²SCAN), the middle-range hybrid HISS and plain r²SCAN. Each has its own band edges and its own curves, along the line between the two charges' minima. A small v is a vacancy. These missed their lab check: half of 16 in HSE06 were 0.12 to 2.3 eV where the measured activation energy is under 0.09, so a high one doesn't show that the real capture is slow."], "members": [{"member": "K_Ga in wurtzite GaN", "note": "Its own record has further notes. HSE06's is 1.1 to 1.4, by whether the extension is straight or follows the carrier's eigenvalue, whose 1.1 is usually the nearer. HISS's rests on an extended curve. In HSE06 and HISS K_Ga(0) changes its electronic state on the way to the conduction band, probably as its remaining hole hops to the carrier's atom."}, {"member": "K_Ga in β-Ga₂O₃", "note": "It lies on site 2 of Ga's 2 kinds (6 O at a mean 2.00 Å in the crystal). Its own record has further notes. Its +1 is a form that was reached from a neighbouring charge, 0.57 eV (14% of the gap) under the search's, and other members may have such a form uncounted."}, {"member": "K_Al in wurtzite AlN", "note": "Its own record has further notes."}]}, {"quantity": "the classical barrier to capturing a hole, in eV, where the level is in the gap and the curves give one under 2.5", "methods_and_checks": ["DFT, in supercells of 120 to 224 sites, with the screened hybrid HSE06, r²SCAN with 1/ε∞ of exact exchange (DD-r²SCAN), the middle-range hybrid HISS and plain r²SCAN. Each has its own band edges and its own curves, along the line between the two charges' minima. A small v is a vacancy. These missed their lab check: half of 16 in HSE06 were 0.12 to 2.3 eV where the measured activation energy is under 0.09, so a high one doesn't show that the real capture is slow."], "members": [{"member": "K_Ga in wurtzite GaN", "note": "Its own record has further notes. HSE06's and DD-r²SCAN's rest on an extended curve.", "HSE06": 0.01, "DD-r²SCAN": 0.07, "HISS": 0.07, "r²SCAN": 0.01}, {"member": "K_Ga in β-Ga₂O₃", "note": "It lies on site 2 of Ga's 2 kinds (6 O at a mean 2.00 Å in the crystal). Its own record has further notes. Its +1 is a form that was reached from a neighbouring charge, 0.57 eV (14% of the gap) under the search's, and other members may have such a form uncounted. HSE06's, DD-r²SCAN's, HISS's and r²SCAN's rest on an extended curve.", "HSE06": 0.0, "DD-r²SCAN": 0.09, "HISS": 0.03, "r²SCAN": 0.04}, {"member": "K_Al in wurtzite AlN", "note": "Its own record has further notes."}], "agreement": {"margin": 0.03, "all methods": {"on_each_member's_sign": {"agree": 0, "disagree": 0, "too_close_to_tell": 2}, "on_each_pair's_order": {"agree": 0, "disagree": 0, "too_close_to_tell": 1}}, "DD-r²SCAN against HSE06": {"on_each_member's_sign": {"agree": 0, "disagree": 0, "too_close_to_tell": 2}, "on_each_pair's_order": {"agree": 0, "disagree": 0, "too_close_to_tell": 1}, "mean_difference": 0.075, "mean_absolute_difference_as_percent_of_the_mean_size": null, "mean_absolute_difference_in_changes_between_members_as_percent_of_their_mean_size": null}, "HISS against HSE06": {"on_each_member's_sign": {"agree": 0, "disagree": 0, "too_close_to_tell": 2}, "on_each_pair's_order": {"agree": 0, "disagree": 0, "too_close_to_tell": 1}, "mean_difference": 0.045, "mean_absolute_difference_as_percent_of_the_mean_size": null, "mean_absolute_difference_in_changes_between_members_as_percent_of_their_mean_size": null}, "r²SCAN against HSE06": {"on_each_member's_sign": {"agree": 0, "disagree": 0, "too_close_to_tell": 2}, "on_each_pair's_order": {"agree": 0, "disagree": 0, "too_close_to_tell": 1}, "mean_difference": 0.02, "mean_absolute_difference_as_percent_of_the_mean_size": null, "mean_absolute_difference_in_changes_between_members_as_percent_of_their_mean_size": null}}}]}